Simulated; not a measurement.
{"formula": "C6H20CuN4O6", "space_group": "P-1", "property": "magnetic ground state among collinear orders", "method": {"name": "r²SCAN+rVV10", "program": "dft", "known_error": "On insulators without a U in our tests, it told rightly whether a magnet has a net moment or is an antiferromagnet in 124 of 135, missed measured ordered moments by 0.4 μB on average, and gave an order to 9 of 22 that really have none. Its competing phases and elements may have used any of our builds. Put on one zero, their energies agreed within 0.13 meV per atom in nine of ten, but about one magnetic run in fifty ended in another state."}, "notes": ["The moments are spins alone, and a site's is that within a sphere whose radius is about 0.4 of its atom's shortest bond.", "A label such as N1 counts that element's sites, in the structure's order.", "Without a U, the gap in r²SCAN+rVV10 of a compound with moments on an open d shell can be several times too narrow."], "caution": "Some of these results are doubtful; see the notes after them.", "values": {"magnetic_order": "ferromagnetic", "kind_of_order_is_decided_in_this_method": false, "net_moment_μB_per_formula_unit": 1.0, "magnetisation_T": 0.04, "site_moments_μB": {"N1": 0.03, "N2": 0.03, "Cu": 0.64}, "list_of_orders": [{"order": "spins opposed in none of the Cu–Cu pairs at 6.32 Å, all at 6.55 Å and none at 7.91 Å", "energy_meV_per_magnetic_atom": 0.0}, {"order": "spins opposed in none of the Cu–Cu pairs at 6.32 Å, all at 6.55 Å and all at 7.91 Å", "energy_meV_per_magnetic_atom": 0.0}, {"order": "spins opposed in none of the Cu–Cu pairs at 6.32 Å, none at 6.55 Å and all at 7.91 Å", "energy_meV_per_magnetic_atom": 0.0}, {"order": "parallel spins", "energy_meV_per_magnetic_atom": 0}, {"order": "spins opposed in all of the Cu–Cu pairs at 6.32 Å, none at 6.55 Å and none at 7.91 Å", "energy_meV_per_magnetic_atom": 0.1}]}, "structure": {"cell": {"a": 6.324, "b": 6.547, "c": 7.912, "alpha": 90.66, "beta": 107.45, "gamma": 108.13}, "sites": [["N", "2i", 0.1542, 0.3211, 0.0511], ["N", "2i", 0.2665, 0.9877, 0.2152], ["H", "2i", 0.0617, 0.3774, 0.1154], ["H", "2i", 0.1515, 0.3953, 0.9374], ["H", "2i", 0.1826, 0.8652, 0.7364], ["H", "2i", 0.176, 0.0957, 0.7082], ["H", "2i", 0.1976, 0.8835, 0.295], ["H", "2i", 0.2731, 0.2343, 0.389], ["H", "2i", 0.3893, 0.94, 0.1812], ["H", "2i", 0.4749, 0.5331, 0.2353], ["H", "2i", 0.4432, 0.7735, 0.5967], ["H", "2i", 0.5014, 0.3348, 0.0964], ["Cu", "1a", 0, 0, 0], ["C", "2i", 0.0264, 0.441, 0.5853], ["C", "2i", 0.3818, 0.208, 0.312], ["C", "2i", 0.3946, 0.3649, 0.173], ["O", "2i", -0.0087, 0.754, 0.4376], ["O", "2i", 0.0821, 0.5518, 0.7325], ["O", "2i", 0.2531, 0.0141, 0.7943]], "relaxed_in": "r²SCAN+rVV10", "starting_structure": "a measured one from the Crystallography Open Database"}, "ground_state": {"method": "r²SCAN+rVV10", "program": "dft", "energy_above_hull_meV_per_atom": 100}, "notes_on_the_results": {"notes": ["By their coarse meshes of k-points, the list's energies can be several meV off.", "The lowest orders that were compared lie within 1 meV per magnetic atom of each other, so in this method the crystal would order only below about 10 K, if at all, unless other pairs of spins couple more strongly.", "Its volume ends 5% smaller than in the measured structure from which it began. The calculation leaves out thermal and zero-point expansion.", "The magnetic order is undecided, since the lowest states are too close to rank with confidence. One of them has opposed spins and no net moment, and the values are for another.", "This is the lowest state found from nine collinear starts. The list's distances and energies, per Cu, are from rougher runs with fewer k-points, on the structure relaxed from parallel spins. With the full k-points, and relaxed only where that promised a gain, the best other state lies within 0.1 meV per Cu of it. The list leaves out further states, from +0.1 up."]}}